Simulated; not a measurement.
{"material": "CaAl2Ge2", "space_group": "P-3m1 (164)", "method": "Plane-wave PAW DFT in our DFT code, on a perfect, fully ordered crystal, which may really be disordered, or stable only at another pressure or temperature. The main method, r²SCAN, relaxed it at 0 K within its space group, and searched its primitive cell for a lower electronic or magnetic state. Its Fermi surface is in r²SCAN, PBEsol, LAK (the meta-GGA of Lebeda, Aschebrock and Kümmel), HSE06 and r²SCAN with spin–orbit coupling, all from that structure and any moments, with no further search. Spin–orbit coupling is left out unless it's named. The interpolated bands were cut into sheets at a row of energies, for a thermal mean at 295 K, and Chambers's formula was summed over the electrons' semiclassical orbits on them, without magnetic breakdown. Except in any section on phonons, the scattering isn't calculated. Every state is assumed to have either the same mean free path λ or the same relaxation time, whose size then cancels from the weak-field Hall coefficient. The Hall tensors for assumed scattering in r²SCAN, PBEsol, LAK, HSE06 and r²SCAN with spin–orbit coupling, at 295 K, and any bands' parts of them, come instead from further runs, in which our own code summed the weak-field limit of Chambers's formula over the sheets' triangles, with no orbits. Those sheets were cut at the usual accuracy.", "definitions": "The Hall tensor R is that of E = (R B) × J, and is negative for electrons. Its mean is a third of its trace. The Hall density is 1/|eR|, from that mean, and counts the carriers only for a single round pocket. ρλ is the resistivity times an equal path, and its mean is that of the mean conductivity. The Hall mobility is the size of the mean R over the mean resistivity, so in an anisotropic metal it mixes directions. It's left out where the anisotropy is extreme, or puts it above the mobility for every choice of axes. The ballistic conductance is per area of the named plane. x lies along a, y in the plane of a and b, and z at right angles to both.", "tests": "Our tests, as shares of a Hall tensor's largest component (or of 0.5e-10 m³/C, if that is more), for assumed scattering: in the main method, finer meshes and sheets moved about 4,000 metals' tensors at 0 K by a median 0.3%, about one in 100 by over 10%, and the worst by 56%. Our own sum over the triangles stands in for the orbits where the usual sheets failed, where ρλ differs over tenfold between directions, or where the tensors at 0 and 295 K lie very far apart. In PBEsol, VASP with BoltzTraP2 repeated 131 cells of up to 8 atoms within a median 2.5% for equal paths and 5% for equal times, though a tenth were over about 20% off, and the worst 73%. The finer settings moved the mean transverse magnetoresistance at 100 T nm by a median 0.3% of itself and up to 20%, where it's over 0.001%. HSE06's k-mesh is twice as coarse as the others', and neither it nor the phonons' meshes were tested.", "lab_check": "Our Hall coefficients missed their lab check, which was fixed beforehand for equal paths. In 15 nonmagnetic compounds at room temperature, two of them silicides and none an aluminide, the main method's differed from the measured ones by a median 59%, with one sign wrong, and 5 of 14 elements' signs were wrong too. For equal times the compounds' differed by 57%, with no sign wrong. With the phonons' own scattering they differed by 39%, with no sign wrong, in the 14 that gave a value. Most of the measurements are of films or were read off figures, and three doubtful ones were left out. Other studies of three of our worst misses, which we looked for only afterwards, differ from those used by up to tenfold and lie nearer to ours, so these figures may overstate our errors up to twofold.", "series": ["Crystals in P-3m1 with 2 Al, 2 Ge and 1 X in the primitive cell: Hall coefficients"], "doubts": ["Some of these results are doubtful; see the notes after them."], "with_the_phonons'_scattering": "Its phonons weren't calculated, so its stability is unchecked too.", "Hall_coefficient_at_295_K_for_assumed_scattering_1e-10_m3_C": {"r²SCAN": {"equal_mean_free_paths": {"field along a": -42.9, "field along c": -56.0, "mean": -47.3}, "equal_relaxation_times": {"field along a": 49.2, "field along c": 49.4, "mean": 49.2}}, "PBEsol": {"equal_mean_free_paths": {"field along a": 8.66, "field along c": -18.7, "mean": -0.461}, "equal_relaxation_times": {"field along a": 6.98, "field along c": -9.01, "mean": 1.65}}, "LAK": {"equal_mean_free_paths": {"field along a": 7.82, "field along c": -40.6, "mean": -8.33}, "equal_relaxation_times": {"field along a": 386.0, "field along c": 388.0, "mean": 386.0}}, "HSE06": {"equal_mean_free_paths": {"field along a": -63.2, "field along c": -90.5, "mean": -72.3}, "equal_relaxation_times": {"field along a": 178.0, "field along c": 199.0, "mean": 185.0}}, "r²SCAN with spin–orbit coupling": {"equal_mean_free_paths": {"field along a": -41.3, "field along c": -83.2, "mean": -55.3}, "equal_relaxation_times": {"field along a": 10.4, "field along c": -36.5, "mean": -5.25}}}, "its_mean_for_equal_paths": {"sign": "All 5 methods with a value have it negative, though they share that assumption.", "range_across_methods_1e-10_m3_C": 71.8, "as_percent_of_their_mean_size": 200.0, "equal_times_give_the_opposite_sign_in": ["r²SCAN", "PBEsol", "LAK", "HSE06"]}, "from_that_mean": {"r²SCAN with spin–orbit coupling": {"sign": "as of electrons", "Hall_density_1e22_per_cm3": 0.113, "Hall_density_per_atom": 0.0243, "Hall_mobility_for_each_nm_of_path_cm2_V_s": 2.67}}, "by_band_in_r²SCAN_for_equal_paths": {"about": "The bands near the Fermi level, upwards in energy, but for those with next to no part. Two that a screw axis sticks together on a face of the zone count as one.", "bands": [{"percent_of_the_conductivity": 0.1, "part_of_the_mean_Hall_coefficient_1e-10_m3_C": 1.02}, {"percent_of_the_conductivity": 10.4, "part_of_the_mean_Hall_coefficient_1e-10_m3_C": 52.3}, {"percent_of_the_conductivity": 32.9, "part_of_the_mean_Hall_coefficient_1e-10_m3_C": 108.0}, {"percent_of_the_conductivity": 56.6, "part_of_the_mean_Hall_coefficient_1e-10_m3_C": -209.0}]}, "magnetoresistance": {"about": "The rise of the resistivity in a field, in % and to no finer than 0.001, for equal paths. It depends only on the field times the path. A mean is over fields and currents along x, y and z. These values have no lab check.", "transverse_mean": {"r²SCAN": {"100 T nm": 4.8, "1000 T nm": 200.0}, "PBEsol": {"100 T nm": 3.1, "1000 T nm": 99.0}, "LAK": {"100 T nm": 8.0, "1000 T nm": 330.0}, "HSE06": {"100 T nm": 7.1, "1000 T nm": 290.0}, "r²SCAN with spin–orbit coupling": {"100 T nm": 3.9, "1000 T nm": 180.0}}, "longitudinal_mean": {"r²SCAN": {"100 T nm": 1.5, "1000 T nm": 19.0}, "PBEsol": {"100 T nm": 1.0, "1000 T nm": 16.0}, "LAK": {"100 T nm": 2.3, "1000 T nm": 20.0}, "HSE06": {"100 T nm": 2.1, "1000 T nm": 20.0}, "r²SCAN with spin–orbit coupling": {"100 T nm": 1.0, "1000 T nm": 16.0}}, "in_r²SCAN_at_100_T_nm": {"field along x": {"current along x": 1.2, "current along y": 4.1, "current along z": 3.6}, "field along y": {"current along x": 4.1, "current along y": 1.3, "current along z": 3.6}, "field along z": {"current along x": 6.5, "current along y": 6.5, "current along z": 1.8}}}, "Fermi_surface": {"r²SCAN": {"rho_lambda_1e-16_ohm_m2": {"along a": 176.0, "along c": 472.0, "mean": 223.0}, "mean_speed_1e5_m_s": 3.79, "ballistic_conductance_1e15_S_m2": {"(0001)": 0.0212, "(10-10)": 0.0386, "(11-20)": 0.0391, "(10-11)": 0.0362}}, "PBEsol": {"rho_lambda_1e-16_ohm_m2": {"along a": 57.8, "along c": 120.0, "mean": 69.8}, "mean_speed_1e5_m_s": 5.07, "ballistic_conductance_1e15_S_m2": {"(0001)": 0.0764, "(10-10)": 0.12, "(11-20)": 0.122, "(10-11)": 0.113}}, "LAK": {"rho_lambda_1e-16_ohm_m2": {"along a": 573.0, "along c": 1490.0, "mean": 721.0}, "mean_speed_1e5_m_s": 3.01, "ballistic_conductance_1e15_S_m2": {"(0001)": 0.00665, "(10-10)": 0.0119, "(11-20)": 0.012, "(10-11)": 0.0112}}, "HSE06": {"rho_lambda_1e-16_ohm_m2": {"along a": 384.0, "along c": 1040.0, "mean": 486.0}, "mean_speed_1e5_m_s": 3.33, "ballistic_conductance_1e15_S_m2": {"(0001)": 0.00962, "(10-10)": 0.0177, "(11-20)": 0.0179, "(10-11)": 0.0166}}, "r²SCAN with spin–orbit coupling": {"rho_lambda_1e-16_ohm_m2": {"along a": 166.0, "along c": 406.0, "mean": 207.0}, "mean_speed_1e5_m_s": 3.73, "ballistic_conductance_1e15_S_m2": {"(0001)": 0.0241, "(10-10)": 0.0414, "(11-20)": 0.0416, "(10-11)": 0.0392}}}, "at_0_K": {"Hall_coefficient_1e-10_m3_C": {"r²SCAN": {"equal_mean_free_paths": {"field along a": -80.1, "field along c": -72.4, "mean": -77.5}, "equal_relaxation_times": {"field along a": 72.6, "field along c": 78.3, "mean": 74.5}}, "PBEsol": {"equal_mean_free_paths": {"field along a": 18.6, "field along c": -19.8, "mean": 5.78}, "equal_relaxation_times": {"field along a": 12.1, "field along c": -12.1, "mean": 4.0}}, "LAK": {"equal_mean_free_paths": {"field along a": -824.0, "field along c": -654.0, "mean": -767.0}, "equal_relaxation_times": {"field along a": 1280.0, "field along c": 1270.0, "mean": 1280.0}}, "HSE06": {"equal_mean_free_paths": {"field along a": -307.0, "field along c": -262.0, "mean": -292.0}, "equal_relaxation_times": {"field along a": 351.0, "field along c": 389.0, "mean": 364.0}}, "r²SCAN with spin–orbit coupling": {"equal_mean_free_paths": {"field along a": -63.2, "field along c": -97.0, "mean": -74.5}, "equal_relaxation_times": {"field along a": 17.8, "field along c": -35.3, "mean": 0.08}}}, "largest_change_of_a_component_with_finer_meshes_and_sheets_in_r²SCAN": {"equal_mean_free_paths": {"1e-10_m3_C": 0.12, "percent_of_the_largest_component": 0.2}, "equal_relaxation_times": {"1e-10_m3_C": 0.25, "percent_of_the_largest_component": 0.3}}}, "copper_calculated_likewise": {"Hall_coefficient_at_295_K_1e-10_m3_C": {"with_the_phonons'_scattering": {"r²SCAN": -0.399, "PBEsol": -0.389, "RPBE": -0.477}, "equal_mean_free_paths": {"r²SCAN": -0.357, "PBEsol": -0.358, "LAK": -0.35, "HSE06": -0.375}, "equal_relaxation_times": {"r²SCAN": -0.452, "PBEsol": -0.453, "LAK": -0.444, "HSE06": -0.472}}, "transverse_magnetoresistance_at_100_T_nm_percent": {"r²SCAN": 0.027, "PBEsol": 0.027, "LAK": 0.027, "HSE06": 0.028}}, "structure_in_r²SCAN": {"conventional_cell": {"lengths_A": [4.1701, 4.1701, 7.1497], "angles_deg": [90.0, 90.0, 120.0]}, "primitive_vectors_A": [[4.1701, 0.0, 0.0], [-2.085, 3.6114, 0.0], [0.0, 0.0, 7.1497]], "fractional_sites": [["Ca", 0.0, 0.0, 0.0], ["Al", 0.3333, 0.6667, 0.3722], ["Al", 0.6667, 0.3333, 0.6278], ["Ge", 0.3333, 0.6667, 0.7386], ["Ge", 0.6667, 0.3333, 0.2614]]}, "notes_on_the_results": {"doubts": ["In r²SCAN, LAK, HSE06 and r²SCAN with spin–orbit coupling its Fermi surface is small, so a slight shift of its bands or slight doping could change these values greatly.", "The mean Hall coefficient's sign depends on the scattering: r²SCAN's for equal paths is the opposite of that for equal times, and so may be wrong.", "In r²SCAN its bands' parts of the mean Hall coefficient for equal paths nearly cancel, so unequal scattering could change even its sign.", "In r²SCAN its ρλ differs 2.7-fold between directions, so a polycrystal's Hall coefficient can lie far from this mean.", "In LAK the Hall tensor's terms change sharply with energy, which our row of energies may not resolve, so at 295 K it may be 10% off or more."]}, "run_times": ["r²SCAN relaxation of the crystal, with a search for lower electronic states, in our DFT code (5 atoms): 47 s on 32 vCPUs (AMD EPYC).", "r²SCAN Fermi sheets at 295 K, with their orbits in a magnetic field, in our DFT code (5 atoms): 45 s on 16 vCPUs (AMD EPYC).", "r²SCAN Fermi sheets at 0 K, with their orbits in a magnetic field, in our DFT code, 2 runs (5 atoms): 10 to 25 s each on 16 vCPUs (AMD EPYC).", "PBEsol Fermi sheets at 295 K, with their orbits in a magnetic field, in our DFT code (5 atoms): 61 s on 16 vCPUs (Intel Xeon).", "PBEsol Fermi sheets at 0 K, with their orbits in a magnetic field, in our DFT code (5 atoms): 15 s on 16 vCPUs (Intel Xeon).", "LAK Fermi sheets at 295 K, with their orbits in a magnetic field, in our DFT code (5 atoms): 37 s on 16 vCPUs (Intel Xeon).", "LAK Fermi sheets at 0 K, with their orbits in a magnetic field, in our DFT code (5 atoms): 12 s on 16 vCPUs (AMD EPYC).", "HSE06 Fermi sheets at 295 K, with their orbits in a magnetic field, in our DFT code (5 atoms): 42 s on 16 vCPUs (Intel Xeon).", "HSE06 Fermi sheets at 0 K, with their orbits in a magnetic field, in our DFT code (5 atoms): 30 s on 16 vCPUs (Intel Xeon).", "r²SCAN with spin–orbit coupling Fermi sheets at 295 K, with their orbits in a magnetic field, in our DFT code (5 atoms): 114 s on 16 vCPUs (Intel Xeon).", "r²SCAN with spin–orbit coupling Fermi sheets at 0 K, with their orbits in a magnetic field, in our DFT code (5 atoms): 33 s on 16 vCPUs (Intel Xeon).", "r²SCAN Fermi sheets at 295 K, for the sum over their triangles, in our DFT code (5 atoms): 45 s on 16 vCPUs (AMD EPYC).", "PBEsol Fermi sheets at 295 K, for the sum over their triangles, in our DFT code (5 atoms): 70 s on 16 vCPUs (Intel Xeon).", "LAK Fermi sheets at 295 K, for the sum over their triangles, in our DFT code (5 atoms): 86 s on 16 vCPUs (Intel Xeon).", "HSE06 Fermi sheets at 295 K, for the sum over their triangles, in our DFT code (5 atoms): 53 s on 16 vCPUs (AMD EPYC).", "r²SCAN with spin–orbit coupling Fermi sheets at 295 K, for the sum over their triangles, in our DFT code (5 atoms): 64 s on 16 vCPUs (AMD EPYC)."]}